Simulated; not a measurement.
{"material": "amorphous Hf₀.₆Ta₀.₄O₂.₂ on InP", "family": "amorphous insulators on silicon, germanium and other cubic channels", "design": {"channel": "InP", "host": "Hf", "guest": "Ta", "share": 0.4, "nitrogen": 0}, "what": "one periodic stack of amorphous Hf₀.₆Ta₀.₄O₂.₂ and InP(001), with two interfaces", "formula": "Hf27In48Ta18O111P40", "method": "A stack is periodic, with two abrupt interfaces on InP(001), and has no native oxide, interlayer, hydrogen or fixed charge. Both of the channel's faces end in In. The insulator has just enough extra anions to take the electrons of the faces' cut bonds. The insulator was melted and quenched between the faces by the learned potential PET-MAD, with every mass set to 25 u, under restraints that keep the channel whole, its back bonds free of anions, the anions apart and the film unpolarised. Then r²SCAN relaxed it for up to about eight steps at one k-point, with the channel's inner planes held, and lined up the two sides by the potentials at their atoms. The insulator's edges are medians over 6 cells of the glass alone, which PET-MAD quenched and r²SCAN relaxed. They are from PBE0 with 1/ε∞ of exact exchange, in one snapshot of PET-MAD's zero-point and 300 K vibrations. The channel's edges are HSE06's at r²SCAN's lattice, with the valence edge raised as spin–orbit coupling raises r²SCAN's. The code is our DFT code, but for the channel's lattice and spin–orbit shift and the glass's ε∞, which are VASP's.", "check_against_measurements": {"summary": "This method failed its check, against internal photoemission from one group on 12 channels and photoemission from seven groups on silicon. Between channels, a change in the insulator's conduction edge over the channel's valence edge was 0.68 eV off (root mean square), where 0.5 was allowed and predicting no change gives 0.70. A change of insulator was 0.69 eV off for electrons, against 0.64, and 0.87 for holes, against 0.92. Without silica, both were about twice as far off as predicting no change. Against internal photoemission, the conduction edges of insulators other than silica lay 0.5 eV too low on silicon, on average, and 0.5 eV too high on germanium. Barriers for holes were 0.7 eV too high on average, and Al₂O₃'s and HfO₂'s on silicon 0.9 to 2.3 eV too high. Nine of the alloy channels weren't compared, SiGe among them. The channel's gap, which the barrier for electrons subtracts, is unchecked, as are the density, the permittivity and the bonds.", "properties": {}}, "caveats": ["The potential feels no long-range field, and it sets where the ions near the interface end up, and so the interface's dipole. Melting eight pairs again in r²SCAN moved their mean barriers by up to 0.7 eV, and the standard errors leave that out.", "A stack has a gap if r²SCAN gives it over 0.3 eV at its one k-point. The others are averaged in, and the mean is unsound if they are the majority.", "By our own rule, a cell is partly crystallised if its cations' strongest Bragg peak is over half a perfect crystal's. Glassy ones have 0.15 to 0.4 of it, and some lie between.", "The hybrid's gaps of these glasses can miss those of real films by about 2 eV either way. Silica's is 9.9 eV against a measured 8.9 (Afanas'ev and Stesmans, 2000)."], "this_stack": {"electron_barrier_ev": 1.888, "hole_barrier_ev": 2.693, "r2scan_gap_at_one_k_point_ev": 1.857}, "mean_of_all_stacks": {"electron_barrier_ev": 2.285, "hole_barrier_ev": 2.296, "percent_with_a_gap": 100.0}, "partly_crystallised": false, "strongest_bragg_peak_of_the_cations": 0.214, "mean_atom_of_the_channel_faces": {"bonds_to_insulator_anions": 2.688, "bonds_to_insulator_cations": 0.062, "bonds_along_the_face": 0.0, "share_with_under_four_bonds": 0.0}, "largest_force_left_ev_angstrom": 0.121, "quench_ps": 13.8, "structure_from_learned_potential": {"lattice_angstrom": [[11.81, 0.0, 0.0], [0.0, 11.81, 0.0], [0.0, 0.0, 34.019]], "sites_fractional": [["In", 0.9892, 0.0274, 0.4409], ["In", 0.2509, 0.2461, 0.4147], ["In", 0.9978, 0.5098, 0.4356], ["In", 0.2545, 0.7518, 0.4407], ["In", 0.4923, 0.9953, 0.4451], ["In", 0.7554, 0.2493, 0.429], ["In", 0.4903, 0.4856, 0.4359], ["In", 0.7593, 0.7842, 0.4358], ["P", 0.1169, 0.3851, 0.3877], ["P", 0.3849, 0.1047, 0.3879], ["P", 0.1218, 0.8834, 0.3989], ["P", 0.3786, 0.6286, 0.3948], ["P", 0.6282, 0.3806, 0.391], ["P", 0.88, 0.1252, 0.3864], ["P", 0.6159, 0.8796, 0.3924], ["P", 0.8768, 0.6404, 0.3936], ["In", 0.0012, 0.2528, 0.3452], ["In", 0.2447, 0.992, 0.3479], ["In", 0.0059, 0.7575, 0.3494], ["In", 0.2545, 0.5055, 0.3477], ["In", 0.502, 0.2493, 0.3481], ["In", 0.7461, 0.9971, 0.3477], ["In", 0.5021, 0.7495, 0.3483], ["In", 0.7559, 0.5081, 0.349], ["P", 0.125, 0.125, 0.3038], ["P", 0.375, 0.375, 0.3038], ["P", 0.125, 0.625, 0.3038], ["P", 0.375, 0.875, 0.3038], ["P", 0.625, 0.125, 0.3038], ["P", 0.875, 0.375, 0.3038], ["P", 0.625, 0.625, 0.3038], ["P", 0.875, 0.875, 0.3038], ["In", 0.0, 0.0, 0.2604], ["In", 0.25, 0.25, 0.2604], ["In", 0.0, 0.5, 0.2604], ["In", 0.25, 0.75, 0.2604], ["In", 0.5, 0.0, 0.2604], ["In", 0.75, 0.25, 0.2604], ["In", 0.5, 0.5, 0.2604], ["In", 0.75, 0.75, 0.2604], ["P", 0.125, 0.375, 0.217], ["P", 0.375, 0.125, 0.217], ["P", 0.125, 0.875, 0.217], ["P", 0.375, 0.625, 0.217], ["P", 0.625, 0.375, 0.217], ["P", 0.875, 0.125, 0.217], ["P", 0.625, 0.875, 0.217], ["P", 0.875, 0.625, 0.217], ["In", 0.0, 0.25, 0.1736], ["In", 0.25, 0.0, 0.1736], ["In", 0.0, 0.75, 0.1736], ["In", 0.25, 0.5, 0.1736], ["In", 0.5, 0.25, 0.1736], ["In", 0.75, 0.0, 0.1736], ["In", 0.5, 0.75, 0.1736], ["In", 0.75, 0.5, 0.1736], ["P", 0.125, 0.125, 0.1302], ["P", 0.375, 0.375, 0.1302], ["P", 0.125, 0.625, 0.1302], ["P", 0.375, 0.875, 0.1302], ["P", 0.625, 0.125, 0.1302], ["P", 0.875, 0.375, 0.1302], ["P", 0.625, 0.625, 0.1302], ["P", 0.875, 0.875, 0.1302], ["In", 0.9937, 0.0032, 0.0859], ["In", 0.2553, 0.2482, 0.0883], ["In", 0.998, 0.5015, 0.086], ["In", 0.2494, 0.7486, 0.0874], ["In", 0.5104, 0.993, 0.0869], ["In", 0.7556, 0.2459, 0.085], ["In", 0.5012, 0.4971, 0.0868], ["In", 0.7489, 0.7518, 0.0846], ["P", 0.1304, 0.3738, 0.0459], ["P", 0.3882, 0.126, 0.0482], ["P", 0.1157, 0.8684, 0.0461], ["P", 0.3809, 0.6304, 0.0447], ["P", 0.6172, 0.3616, 0.0449], ["P", 0.8754, 0.1224, 0.0362], ["P", 0.6326, 0.8798, 0.0375], ["P", 0.8723, 0.624, 0.0408], ["In", 0.0431, 0.2201, 0.0037], ["In", 0.2608, 0.99, 0.0145], ["In", 0.9928, 0.7558, 0.9976], ["In", 0.2519, 0.5048, 0.0055], ["In", 0.5062, 0.2303, 0.996], ["In", 0.7489, 0.9999, 0.9845], ["In", 0.4926, 0.7583, 0.9988], ["In", 0.7278, 0.5022, 0.0056], ["Ta", 0.2332, 0.4085, 0.6763], ["O", 0.9652, 0.6599, 0.77], ["O", 0.8359, 0.993, 0.5405], ["Ta", 0.7086, 0.9719, 0.5845], ["O", 0.4902, 0.9298, 0.6831], ["O", 0.4617, 0.1308, 0.4922], ["O", 0.7656, 0.0264, 0.6316], ["Hf", 0.4021, 0.7982, 0.5233], ["O", 0.4074, 0.6871, 0.7391], ["O", 0.1229, 0.1983, 0.8791], ["O", 0.4454, 0.1379, 0.6082], ["O", 0.9482, 0.4129, 0.7622], ["O", 0.5396, 0.9556, 0.9066], ["O", 0.9865, 0.4692, 0.5929], ["O", 0.7595, 0.5825, 0.7182], ["Hf", 0.5995, 0.6421, 0.9204], ["O", 0.0403, 0.4923, 0.9201], ["O", 0.1201, 0.0169, 0.5643], ["Hf", 0.827, 0.1064, 0.8685], ["O", 0.3757, 0.87, 0.4694], ["Ta", 0.6678, 0.5543, 0.8327], ["Hf", 0.7118, 0.3472, 0.9121], ["O", 0.7571, 0.5174, 0.6395], ["Hf", 0.9736, 0.8465, 0.8146], ["Ta", 0.0499, 0.5376, 0.7465], ["O", 0.2494, 0.7554, 0.9133], ["O", 0.6782, 0.1836, 0.8879], ["O", 0.1714, 0.7762, 0.7178], ["O", 0.0045, 0.0038, 0.8159], ["O", 0.821, 0.3592, 0.5396], ["O", 0.3869, 0.3418, 0.4385], ["O", 0.6135, 0.6097, 0.9776], ["O", 0.704, 0.997, 0.7227], ["Hf", 0.6632, 0.9576, 0.7787], ["O", 0.153, 0.4055, 0.722], ["O", 0.9129, 0.6922, 0.6357], ["O", 0.8743, 0.7629, 0.7024], ["O", 0.7415, 0.4055, 0.8223], ["Ta", 0.4553, 0.1155, 0.547], ["O", 0.8699, 0.2737, 0.8968], ["O", 0.0875, 0.8584, 0.8673], ["Hf", 0.8052, 0.4548, 0.5857], ["Ta", 0.224, 0.7542, 0.8541], ["O", 0.5959, 0.6929, 0.8564], ["O", 0.2839, 0.549, 0.6633], ["O", 0.1292, 0.6308, 0.9856], ["O", 0.1897, 0.5882, 0.7655], ["Ta", 0.8879, 0.3544, 0.8095], ["Ta", 0.2573, 0.7386, 0.761], ["O", 0.5423, 0.3721, 0.6135], ["O", 0.1504, 0.6213, 0.8691], ["O", 0.6214, 0.1153, 0.9652], ["Hf", 0.3678, 0.881, 0.9208], ["O", 0.6419, 0.7291, 0.6676], ["Ta", 0.4832, 0.2558, 0.6412], ["O", 0.8036, 0.185, 0.4878], ["O", 0.2368, 0.0131, 0.9076], ["O", 0.1461, 0.7912, 0.8017], ["Ta", 0.3966, 0.4141, 0.9286], ["O", 0.7204, 0.7614, 0.9158], ["O", 0.8478, 0.6105, 0.5633], ["Ta", 0.7253, 0.0359, 0.4902], ["Ta", 0.534, 0.1209, 0.9093], ["O", 0.6545, 0.5233, 0.5617], ["O", 0.4748, 0.5277, 0.9025], ["O", 0.0394, 0.4633, 0.4994], ["Ta", 0.1786, 0.5496, 0.5095], ["O", 0.7773, 0.6352, 0.8086], ["Ta", 0.9864, 0.9256, 0.5453], ["Hf", 0.2307, 0.1716, 0.9295], ["Hf", 0.3754, 0.298, 0.4947], ["O", 0.2443, 0.1984, 0.474], ["O", 0.3634, 0.8911, 0.9799], ["O", 0.1368, 0.6146, 0.4577], ["O", 0.5734, 0.9466, 0.615], ["O", 0.9696, 0.0344, 0.8941], ["O", 0.351, 0.8679, 0.8597], ["O", 0.8339, 0.9425, 0.4622], ["O", 0.0342, 0.588, 0.6963], ["O", 0.3325, 0.6797, 0.8184], ["O", 0.6492, 0.1018, 0.4461], ["Hf", 0.0363, 0.7596, 0.6773], ["O", 0.4035, 0.1417, 0.9432], ["Hf", 0.4079, 0.9974, 0.8174], ["O", 0.7687, 0.3903, 0.9616], ["O", 0.3829, 0.5396, 0.5835], ["O", 0.8886, 0.8915, 0.9709], ["O", 0.8757, 0.3802, 0.4492], ["O", 0.2995, 0.1632, 0.5439], ["O", 0.6156, 0.7858, 0.7543], ["Hf", 0.503, 0.7696, 0.698], ["O", 0.4887, 0.4519, 0.4967], ["O", 0.7268, 0.8188, 0.5737], ["O", 0.2511, 0.051, 0.819], ["Hf", 0.5027, 0.4565, 0.5566], ["O", 0.7477, 0.695, 0.4859], ["O", 0.0032, 0.7712, 0.5433], ["O", 0.6931, 0.5054, 0.8893], ["O", 0.0933, 0.28, 0.949], ["O", 0.1594, 0.5973, 0.563], ["O", 0.3598, 0.3062, 0.6732], ["O", 0.0629, 0.9815, 0.4977], ["O", 0.9945, 0.4056, 0.8434], ["O", 0.9726, 0.9261, 0.601], ["O", 0.532, 0.7051, 0.5327], ["Hf", 0.4919, 0.7303, 0.7997], ["O", 0.5254, 0.0496, 0.779], ["O", 0.0153, 0.738, 0.9336], ["O", 0.8323, 0.8632, 0.7799], ["Hf", 0.8026, 0.7126, 0.755], ["Ta", 0.0176, 0.3056, 0.6027], ["Hf", 0.0273, 0.3341, 0.8985], ["Hf", 0.9242, 0.8764, 0.9117], ["O", 0.77, 0.98, 0.9097], ["O", 0.4776, 0.2872, 0.546], ["Ta", 0.7787, 0.6465, 0.6687], ["O", 0.0629, 0.1604, 0.6286], ["O", 0.542, 0.3119, 0.9259], ["O", 0.1265, 0.7104, 0.6277], ["O", 0.2705, 0.5225, 0.9423], ["O", 0.8595, 0.8258, 0.8592], ["Ta", 0.101, 0.0081, 0.6247], ["O", 0.1411, 0.3665, 0.6355], ["Hf", 0.0023, 0.6466, 0.5866], ["O", 0.0474, 0.2524, 0.55], ["O", 0.4245, 0.957, 0.5558], ["O", 0.5611, 0.8756, 0.8239], ["O", 0.7317, 0.0066, 0.8333], ["Hf", 0.1428, 0.1354, 0.5169], ["O", 0.0609, 0.9281, 0.6697], ["O", 0.4779, 0.7527, 0.936], ["O", 0.2599, 0.9847, 0.6295], ["O", 0.302, 0.3154, 0.903], ["Hf", 0.7005, 0.6826, 0.539], ["O", 0.2672, 0.4219, 0.5129], ["O", 0.6087, 0.928, 0.4917], ["Hf", 0.9271, 0.3115, 0.4992], ["O", 0.4576, 0.1127, 0.8619], ["Hf", 0.637, 0.0215, 0.6726], ["O", 0.3292, 0.7866, 0.5796], ["Hf", 0.2874, 0.6486, 0.6121], ["Ta", 0.133, 0.6181, 0.9279], ["O", 0.2914, 0.6788, 0.5029], ["O", 0.634, 0.0794, 0.5495], ["Hf", 0.1268, 0.0367, 0.8568], ["O", 0.3681, 0.8589, 0.7786], ["Hf", 0.4019, 0.9043, 0.6175], ["O", 0.8697, 0.3003, 0.6151], ["O", 0.0266, 0.1841, 0.4757], ["O", 0.397, 0.7522, 0.6491], ["O", 0.1761, 0.1128, 0.9829], ["Hf", 0.6768, 0.8708, 0.8738], ["O", 0.876, 0.2021, 0.8186], ["O", 0.5505, 0.564, 0.7973], ["O", 0.5893, 0.1839, 0.6725], ["O", 0.3931, 0.3768, 0.9834]]}, "structure_after_r2scan": {"lattice_angstrom": [[11.81, 0.0, 0.0], [0.0, 11.81, 0.0], [0.0, 0.0, 34.019]], "sites_fractional": [["In", 0.9865, 0.0244, 0.4405], ["In", 0.2458, 0.2472, 0.4146], ["In", 0.9923, 0.5103, 0.4361], ["In", 0.2498, 0.7507, 0.4411], ["In", 0.4877, 0.9949, 0.4443], ["In", 0.752, 0.2489, 0.4289], ["In", 0.4867, 0.4857, 0.4353], ["In", 0.7555, 0.7865, 0.436], ["P", 0.1121, 0.3865, 0.3879], ["P", 0.3802, 0.1061, 0.3881], ["P", 0.1196, 0.8827, 0.399], ["P", 0.375, 0.6296, 0.3947], ["P", 0.6259, 0.3816, 0.391], ["P", 0.8772, 0.1251, 0.3867], ["P", 0.6123, 0.8798, 0.3922], ["P", 0.8728, 0.6419, 0.3939], ["In", 0.9995, 0.2512, 0.3453], ["In", 0.2433, 0.9908, 0.3478], ["In", 0.0045, 0.7561, 0.3495], ["In", 0.2529, 0.5042, 0.3479], ["In", 0.5005, 0.2486, 0.3484], ["In", 0.7447, 0.9959, 0.3478], ["In", 0.5006, 0.7484, 0.3481], ["In", 0.7553, 0.5074, 0.3489], ["P", 0.125, 0.125, 0.3038], ["P", 0.375, 0.375, 0.3038], ["P", 0.125, 0.625, 0.3038], ["P", 0.375, 0.875, 0.3038], ["P", 0.625, 0.125, 0.3038], ["P", 0.875, 0.375, 0.3038], ["P", 0.625, 0.625, 0.3038], ["P", 0.875, 0.875, 0.3038], ["In", 0.0, 0.0, 0.2604], ["In", 0.25, 0.25, 0.2604], ["In", 0.0, 0.5, 0.2604], ["In", 0.25, 0.75, 0.2604], ["In", 0.5, 0.0, 0.2604], ["In", 0.75, 0.25, 0.2604], ["In", 0.5, 0.5, 0.2604], ["In", 0.75, 0.75, 0.2604], ["P", 0.125, 0.375, 0.217], ["P", 0.375, 0.125, 0.217], ["P", 0.125, 0.875, 0.217], ["P", 0.375, 0.625, 0.217], ["P", 0.625, 0.375, 0.217], ["P", 0.875, 0.125, 0.217], ["P", 0.625, 0.875, 0.217], ["P", 0.875, 0.625, 0.217], ["In", 0.0, 0.25, 0.1736], ["In", 0.25, 0.0, 0.1736], ["In", 0.0, 0.75, 0.1736], ["In", 0.25, 0.5, 0.1736], ["In", 0.5, 0.25, 0.1736], ["In", 0.75, 0.0, 0.1736], ["In", 0.5, 0.75, 0.1736], ["In", 0.75, 0.5, 0.1736], ["P", 0.125, 0.125, 0.1302], ["P", 0.375, 0.375, 0.1302], ["P", 0.125, 0.625, 0.1302], ["P", 0.375, 0.875, 0.1302], ["P", 0.625, 0.125, 0.1302], ["P", 0.875, 0.375, 0.1302], ["P", 0.625, 0.625, 0.1302], ["P", 0.875, 0.875, 0.1302], ["In", 0.9932, 0.0034, 0.0855], ["In", 0.253, 0.2503, 0.0881], ["In", 0.9968, 0.5022, 0.0858], ["In", 0.2483, 0.7495, 0.0873], ["In", 0.5104, 0.9932, 0.0863], ["In", 0.755, 0.2462, 0.0847], ["In", 0.5006, 0.4973, 0.0867], ["In", 0.7482, 0.7521, 0.0841], ["P", 0.1272, 0.3737, 0.0446], ["P", 0.387, 0.1276, 0.0481], ["P", 0.1141, 0.868, 0.0453], ["P", 0.3796, 0.6308, 0.0442], ["P", 0.6151, 0.3608, 0.0442], ["P", 0.8724, 0.1209, 0.0353], ["P", 0.6318, 0.8796, 0.036], ["P", 0.8705, 0.6241, 0.0397], ["In", 0.0398, 0.2193, 0.0028], ["In", 0.2596, 0.9919, 0.0145], ["In", 0.9907, 0.7565, 0.9963], ["In", 0.249, 0.5069, 0.0052], ["In", 0.502, 0.2312, 0.9954], ["In", 0.7472, 0.9992, 0.9828], ["In", 0.4893, 0.7589, 0.9977], ["In", 0.724, 0.5025, 0.0048], ["Ta", 0.2279, 0.4046, 0.6771], ["O", 0.9631, 0.6626, 0.7699], ["O", 0.835, 0.988, 0.5407], ["Ta", 0.7058, 0.9671, 0.5835], ["O", 0.4824, 0.9313, 0.6805], ["O", 0.4567, 0.1289, 0.492], ["O", 0.7634, 0.0213, 0.6306], ["Hf", 0.3988, 0.7968, 0.5231], ["O", 0.4009, 0.6868, 0.7376], ["O", 0.1205, 0.201, 0.8761], ["O", 0.4451, 0.1406, 0.6079], ["O", 0.9399, 0.4152, 0.7605], ["O", 0.5375, 0.956, 0.9067], ["O", 0.9826, 0.4695, 0.5937], ["O", 0.7499, 0.5872, 0.7172], ["Hf", 0.5918, 0.6411, 0.9192], ["O", 0.041, 0.4917, 0.9186], ["O", 0.1109, 0.0182, 0.5636], ["Hf", 0.8218, 0.11, 0.8674], ["O", 0.3712, 0.8696, 0.4694], ["Ta", 0.663, 0.553, 0.8313], ["Hf", 0.7062, 0.3484, 0.9108], ["O", 0.7452, 0.5236, 0.6387], ["Hf", 0.9705, 0.8457, 0.8132], ["Ta", 0.047, 0.5366, 0.7462], ["O", 0.2452, 0.7584, 0.9124], ["O", 0.6734, 0.184, 0.8871], ["O", 0.1677, 0.7765, 0.7164], ["O", 0.0055, 0.0013, 0.8123], ["O", 0.8187, 0.3579, 0.5408], ["O", 0.384, 0.3416, 0.4376], ["O", 0.608, 0.6074, 0.976], ["O", 0.6966, 0.9914, 0.7211], ["Hf", 0.659, 0.9567, 0.7781], ["O", 0.152, 0.4077, 0.7238], ["O", 0.909, 0.691, 0.6354], ["O", 0.8715, 0.7628, 0.7023], ["O", 0.7369, 0.404, 0.8219], ["Ta", 0.4488, 0.114, 0.547], ["O", 0.8649, 0.278, 0.8943], ["O", 0.0839, 0.8607, 0.8659], ["Hf", 0.8004, 0.4549, 0.5865], ["Ta", 0.2207, 0.757, 0.8532], ["O", 0.5884, 0.6902, 0.8546], ["O", 0.2738, 0.5448, 0.6621], ["O", 0.126, 0.6322, 0.9845], ["O", 0.1855, 0.5908, 0.7654], ["Ta", 0.883, 0.3538, 0.808], ["Ta", 0.2539, 0.7394, 0.7598], ["O", 0.5436, 0.3688, 0.6121], ["O", 0.1489, 0.6235, 0.8679], ["O", 0.617, 0.1151, 0.9643], ["Hf", 0.3644, 0.8833, 0.9201], ["O", 0.6379, 0.7393, 0.667], ["Ta", 0.4836, 0.2566, 0.6416], ["O", 0.7979, 0.1855, 0.4884], ["O", 0.2301, 0.0136, 0.9052], ["O", 0.1449, 0.7947, 0.8007], ["Ta", 0.3913, 0.4138, 0.9281], ["O", 0.7103, 0.7615, 0.9147], ["O", 0.8446, 0.6091, 0.5631], ["Ta", 0.7208, 0.0359, 0.4903], ["Ta", 0.5297, 0.1224, 0.9093], ["O", 0.6517, 0.5199, 0.5602], ["O", 0.4675, 0.5262, 0.9008], ["O", 0.035, 0.4633, 0.4997], ["Ta", 0.1747, 0.5483, 0.5095], ["O", 0.7756, 0.6336, 0.8087], ["Ta", 0.9849, 0.919, 0.5433], ["Hf", 0.2244, 0.1701, 0.9282], ["Hf", 0.3735, 0.2976, 0.4936], ["O", 0.2383, 0.2017, 0.4743], ["O", 0.3603, 0.8929, 0.9789], ["O", 0.1334, 0.6127, 0.4575], ["O", 0.5693, 0.9444, 0.6133], ["O", 0.967, 0.0391, 0.8908], ["O", 0.3501, 0.8684, 0.8588], ["O", 0.8315, 0.9428, 0.4624], ["O", 0.0285, 0.5878, 0.6965], ["O", 0.3285, 0.6815, 0.8172], ["O", 0.6453, 0.1024, 0.4463], ["Hf", 0.0318, 0.7596, 0.6764], ["O", 0.397, 0.1398, 0.9426], ["Hf", 0.4054, 0.9982, 0.8165], ["O", 0.7624, 0.3901, 0.9602], ["O", 0.381, 0.5377, 0.5836], ["O", 0.8898, 0.8934, 0.9689], ["O", 0.8712, 0.3801, 0.4498], ["O", 0.2945, 0.1581, 0.544], ["O", 0.6081, 0.7867, 0.7536], ["Hf", 0.4983, 0.7734, 0.6983], ["O", 0.4862, 0.4496, 0.4962], ["O", 0.722, 0.8134, 0.5733], ["O", 0.25, 0.0537, 0.8168], ["Hf", 0.4996, 0.4539, 0.5563], ["O", 0.7486, 0.6937, 0.4857], ["O", 0.0036, 0.7643, 0.5399], ["O", 0.6859, 0.5062, 0.8884], ["O", 0.0825, 0.2741, 0.9466], ["O", 0.1569, 0.5941, 0.5635], ["O", 0.3573, 0.307, 0.6721], ["O", 0.0638, 0.9776, 0.4968], ["O", 0.9917, 0.4064, 0.841], ["O", 0.9777, 0.9084, 0.5995], ["O", 0.5289, 0.7033, 0.5312], ["Hf", 0.4882, 0.7294, 0.7998], ["O", 0.5225, 0.0504, 0.7783], ["O", 0.0131, 0.7377, 0.9318], ["O", 0.8257, 0.8613, 0.7796], ["Hf", 0.8005, 0.7108, 0.755], ["Ta", 0.0099, 0.3043, 0.6034], ["Hf", 0.024, 0.335, 0.896], ["Hf", 0.9275, 0.8801, 0.9099], ["O", 0.7698, 0.9816, 0.9091], ["O", 0.4725, 0.2855, 0.5454], ["Ta", 0.7718, 0.6518, 0.6679], ["O", 0.0507, 0.1551, 0.6272], ["O", 0.536, 0.3107, 0.9244], ["O", 0.1228, 0.7092, 0.6274], ["O", 0.2682, 0.5251, 0.9418], ["O", 0.857, 0.829, 0.8588], ["Ta", 0.0949, 0.0042, 0.6241], ["O", 0.1288, 0.3589, 0.6387], ["Hf", 0.9993, 0.6462, 0.5859], ["O", 0.0429, 0.2537, 0.5503], ["O", 0.421, 0.9548, 0.5555], ["O", 0.5593, 0.8758, 0.8234], ["O", 0.7294, 0.0088, 0.832], ["Hf", 0.137, 0.1356, 0.517], ["O", 0.0525, 0.9288, 0.6697], ["O", 0.471, 0.7522, 0.9346], ["O", 0.2538, 0.9798, 0.6279], ["O", 0.2945, 0.316, 0.9032], ["Hf", 0.6972, 0.6785, 0.5381], ["O", 0.2648, 0.4219, 0.5122], ["O", 0.6072, 0.9248, 0.4895], ["Hf", 0.9221, 0.3104, 0.4997], ["O", 0.4547, 0.1106, 0.8616], ["Hf", 0.6336, 0.02, 0.671], ["O", 0.328, 0.7831, 0.5794], ["Hf", 0.284, 0.6458, 0.6121], ["Ta", 0.1313, 0.6192, 0.9269], ["O", 0.286, 0.6788, 0.503], ["O", 0.6312, 0.0736, 0.5478], ["Hf", 0.1237, 0.0405, 0.8539], ["O", 0.3674, 0.8594, 0.7775], ["Hf", 0.3981, 0.901, 0.6176], ["O", 0.8626, 0.303, 0.6168], ["O", 0.02, 0.1811, 0.4761], ["O", 0.3936, 0.7488, 0.649], ["O", 0.173, 0.1126, 0.982], ["Hf", 0.6741, 0.8737, 0.8739], ["O", 0.8734, 0.201, 0.8165], ["O", 0.5489, 0.5646, 0.7947], ["O", 0.5905, 0.1826, 0.6721], ["O", 0.3901, 0.3781, 0.9829]]}, "definitions": "The barrier for holes is the channel's valence edge less the insulator's, and that for electrons is the insulator's conduction edge less the channel's. By our own rule, the glass's valence edge passes over one filled level for every 20 anions, which in oxides usually puts it 0.2 to 0.7 eV under the highest, and with nitrogen can put it further. Its conduction edge passes over up to as many empty levels that are spread over fewer than ten atoms.", "run_times": ["r²SCAN and HSE06 on the channel's crystal in our DFT code (8 atoms): 28 s on 16 vCPUs (AMD EPYC).", "melt, quench and vibrations of the glass with PET-MAD, 6 runs (96 atoms): 2,324 to 2,488 s each on 4 vCPUs (AMD EPYC).", "r²SCAN relaxation of the glass in our DFT code, 6 runs (96 atoms): 133 to 468 s each on 16 vCPUs (AMD EPYC, Intel Xeon).", "levels of the glass in our DFT code, once with HSE06 and twice with dielectric-dependent PBE0, 6 runs (96 atoms): 323 to 641 s each on 16 vCPUs (AMD EPYC, Intel Xeon).", "melt and quench of the insulator on the channel with PET-MAD, 10 runs (244 atoms): 1,042 to 1,376 s each on 16 vCPUs (AMD EPYC).", "r²SCAN relaxation of the stack in our DFT code, 10 runs (244 atoms): 355 to 905 s each on 16 vCPUs (AMD EPYC, Intel Xeon)."]}